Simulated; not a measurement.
{"formula": "Ag2Mo2O7", "space_group": "C2/m", "property": "band gap", "method": {"name": "HSE06, without phonons or spin–orbit coupling, but for the values that name the coupling", "program": "dft", "known_error": "In our tests on 25 oxides of early transition metals to which it gave 2 to 4 eV, HSE06 missed the measured gap, mostly an edge of absorption, by 0.4 eV on average, and was usually too wide."}, "notes": ["HSE06's band edges were sought on its k-mesh, at points where the ground state's bands lie at or near their edges, and where its own levels pointed to a narrower gap. So a place that symmetry doesn't fix is usually taken from those bands, and is only rough.", "Coordinates of k are in the reciprocal axes of the conventional cell."], "caution": "The crystal's structure or ground state is in some doubt; see the notes after the results.", "values": {"band_gap_eV": 3.25, "gap_type": "indirect", "valence_top_at": "near k = (0.35, 0.53, −0.17)", "conduction_bottom_at": "near k = (0.53, 0.02, −0.2)", "least_direct_gap_eV": 3.3, "least_direct_gap_at": "zone-boundary point k = (0, 1, 0)", "band_gap_with_spin_orbit_eV": 3.22}, "measured": ["Measured on Ag2Mo2O7 (P-1): band gap 2.63 eV (diffuse reflectance).", "Measured on Ag2Mo2O7 (P-1): smallest direct gap 2.71 eV (diffuse reflectance)."], "structure": {"cell": {"a": 7.443, "b": 8.647, "c": 5.481, "beta": 101.52}, "sites": [["Ag", "4g", 0, 0.2967, 0], ["Mo", "4i", 0.2335, 0, 0.4213], ["O", "2c", 0, 0, 0.5], ["O", "4i", 0.3994, 0, 0.6971], ["O", "8j", 0.2483, 0.1653, 0.2427]], "relaxed_in": "r²SCAN", "starting_structure": "a calculated one from the Alexandria database"}, "ground_state": {"method": "r²SCAN", "program": "dft", "energy_above_hull_meV_per_atom": 22, "band_gap_eV": 2.19, "magnetic_order": "none"}, "notes_on_the_results": {"notes": ["The gap with spin–orbit coupling is HSE06's, less the 0.03 eV that the coupling takes from the gap in r²SCAN on this structure.", "The remaining notes are on the crystal's structure and ground state.", "The crystal lies 22 meV per atom above another structure of this formula, one from Alexandria in space group P-1."]}, "run_times": {"this_property": ["HSE06 single point with band energies (11 atoms, 54 k-points, bands at 7 k-points): 16 s on 16 vCPUs (AMD EPYC).", "r²SCAN+SOC single point with band energies (11 atoms, 54 k-points, with a search for the band edges over many further k-points): 8 s on 16 vCPUs (Intel Xeon).", "Together these used 6.4 vCPU-minutes.", "Of these, the runs added for a study of the band edges with spin–orbit coupling (methods run: r²SCAN+SOC) used 2.1 vCPU-minutes.", "A calculation may also rest on runs that weren't added for it."]}}